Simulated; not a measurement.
{"material": "amorphous Ti₀.₆Al₀.₄O₁.₈ on Si", "family": "amorphous insulators on silicon, germanium and other cubic channels", "design": {"channel": "Si", "host": "Ti", "guest": "Al", "share": 0.4, "nitrogen": 0}, "what": "one periodic stack of amorphous Ti₀.₆Al₀.₄O₁.₈ and Si(001), with two interfaces", "formula": "Al18Ti27O97Si88", "method": "A stack is periodic, with two abrupt interfaces on Si(001), and has no native oxide, interlayer, hydrogen or fixed charge. The insulator has just enough extra anions to take the electrons of the faces' cut bonds. The insulator was melted and quenched between the faces by the learned potential PET-MAD, with every mass set to 25 u, under restraints that keep the channel whole, its back bonds free of anions, the anions apart and the film unpolarised. Then r²SCAN relaxed it for up to about eight steps at one k-point, with the channel's inner planes held, and lined up the two sides by the potentials at their atoms. The insulator's edges are medians over 6 cells of the glass alone, which PET-MAD quenched and r²SCAN relaxed. They are from PBE0 with 1/ε∞ of exact exchange, in one snapshot of PET-MAD's zero-point and 300 K vibrations. The channel's edges are HSE06's at r²SCAN's lattice, with the valence edge raised as spin–orbit coupling raises r²SCAN's. The code is our DFT code, but for the channel's lattice and spin–orbit shift and the glass's ε∞, which are VASP's.", "check_against_measurements": {"summary": "This method failed its check, against internal photoemission from one group on 12 channels and photoemission from seven groups on silicon. Between channels, a change in the insulator's conduction edge over the channel's valence edge was 0.68 eV off (root mean square), where 0.5 was allowed and predicting no change gives 0.70. A change of insulator was 0.69 eV off for electrons, against 0.64, and 0.87 for holes, against 0.92. Without silica, both were about twice as far off as predicting no change. Against internal photoemission, the conduction edges of insulators other than silica lay 0.5 eV too low on silicon, on average, and 0.5 eV too high on germanium. Barriers for holes were 0.7 eV too high on average, and Al₂O₃'s and HfO₂'s on silicon 0.9 to 2.3 eV too high. Nine of the alloy channels weren't compared, SiGe among them. The channel's gap, which the barrier for electrons subtracts, is unchecked, as are the density, the permittivity and the bonds.", "properties": {}}, "caveats": ["The potential feels no long-range field, and it sets where the ions near the interface end up, and so the interface's dipole. Melting eight pairs again in r²SCAN moved their mean barriers by up to 0.7 eV, and the standard errors leave that out.", "A stack has a gap if r²SCAN gives it over 0.3 eV at its one k-point. The others are averaged in, and the mean is unsound if they are the majority.", "By our own rule, a cell is partly crystallised if its cations' strongest Bragg peak is over half a perfect crystal's. Glassy ones have 0.15 to 0.4 of it, and some lie between.", "The hybrid's gaps of these glasses can miss those of real films by about 2 eV either way. Silica's is 9.9 eV against a measured 8.9 (Afanas'ev and Stesmans, 2000)."], "against_photoemission": "This very pair wasn't compared. In the check's TiO₂ on Si, the barrier for holes is 1.13 eV above one group's measured value. This design may miss by another amount.", "this_stack": {"electron_barrier_ev": null, "hole_barrier_ev": null, "r2scan_gap_at_one_k_point_ev": 0.12}, "mean_of_all_stacks": {"electron_barrier_ev": null, "hole_barrier_ev": null, "percent_with_a_gap": 20.0}, "partly_crystallised": false, "strongest_bragg_peak_of_the_cations": 0.192, "mean_atom_of_the_channel_faces": {"bonds_to_insulator_anions": 2.0, "bonds_to_insulator_cations": 0.0, "bonds_along_the_face": 0.0, "share_with_under_four_bonds": 0.0}, "largest_force_left_ev_angstrom": 0.072, "quench_ps": 14.1, "structure_from_learned_potential": {"lattice_angstrom": [[10.88, 0.0, 0.0], [0.0, 10.88, 0.0], [0.0, 0.0, 31.68]], "sites_fractional": [["Si", 0.9703, 0.9801, 0.4305], ["Si", 0.2657, 0.2715, 0.4293], ["Si", 0.0107, 0.5178, 0.4322], ["Si", 0.2138, 0.7294, 0.4322], ["Si", 0.5166, 0.0258, 0.4239], ["Si", 0.72, 0.2299, 0.4324], ["Si", 0.4681, 0.4796, 0.4277], ["Si", 0.7603, 0.7778, 0.4296], ["Si", 0.1202, 0.3781, 0.3879], ["Si", 0.3703, 0.1318, 0.3845], ["Si", 0.1165, 0.8755, 0.3881], ["Si", 0.3631, 0.6276, 0.3878], ["Si", 0.6196, 0.3745, 0.3878], ["Si", 0.8678, 0.1271, 0.3885], ["Si", 0.6227, 0.8783, 0.3842], ["Si", 0.8689, 0.6261, 0.3892], ["Si", 0.9975, 0.2492, 0.3453], ["Si", 0.2469, 0.9976, 0.3447], ["Si", 0.9964, 0.7476, 0.3443], ["Si", 0.2458, 0.4993, 0.3435], ["Si", 0.4999, 0.2514, 0.3425], ["Si", 0.7508, 0.0021, 0.3427], ["Si", 0.4956, 0.7478, 0.3445], ["Si", 0.7478, 0.4993, 0.3452], ["Si", 0.125, 0.125, 0.3005], ["Si", 0.375, 0.375, 0.3005], ["Si", 0.125, 0.625, 0.3005], ["Si", 0.375, 0.875, 0.3005], ["Si", 0.625, 0.125, 0.3005], ["Si", 0.875, 0.375, 0.3005], ["Si", 0.625, 0.625, 0.3005], ["Si", 0.875, 0.875, 0.3005], ["Si", 0.0, 0.0, 0.2576], ["Si", 0.25, 0.25, 0.2576], ["Si", 0.0, 0.5, 0.2576], ["Si", 0.25, 0.75, 0.2576], ["Si", 0.5, 0.0, 0.2576], ["Si", 0.75, 0.25, 0.2576], ["Si", 0.5, 0.5, 0.2576], ["Si", 0.75, 0.75, 0.2576], ["Si", 0.125, 0.375, 0.2146], ["Si", 0.375, 0.125, 0.2146], ["Si", 0.125, 0.875, 0.2146], ["Si", 0.375, 0.625, 0.2146], ["Si", 0.625, 0.375, 0.2146], ["Si", 0.875, 0.125, 0.2146], ["Si", 0.625, 0.875, 0.2146], ["Si", 0.875, 0.625, 0.2146], ["Si", 0.0, 0.25, 0.1717], ["Si", 0.25, 0.0, 0.1717], ["Si", 0.0, 0.75, 0.1717], ["Si", 0.25, 0.5, 0.1717], ["Si", 0.5, 0.25, 0.1717], ["Si", 0.75, 0.0, 0.1717], ["Si", 0.5, 0.75, 0.1717], ["Si", 0.75, 0.5, 0.1717], ["Si", 0.125, 0.125, 0.1288], ["Si", 0.375, 0.375, 0.1288], ["Si", 0.125, 0.625, 0.1288], ["Si", 0.375, 0.875, 0.1288], ["Si", 0.625, 0.125, 0.1288], ["Si", 0.875, 0.375, 0.1288], ["Si", 0.625, 0.625, 0.1288], ["Si", 0.875, 0.875, 0.1288], ["Si", 0.0048, 0.9978, 0.0851], ["Si", 0.2465, 0.2518, 0.0856], ["Si", 0.0052, 0.4987, 0.0869], ["Si", 0.2509, 0.7447, 0.0846], ["Si", 0.4992, 0.0019, 0.0867], ["Si", 0.7469, 0.2518, 0.0847], ["Si", 0.5028, 0.4986, 0.084], ["Si", 0.7475, 0.7488, 0.0872], ["Si", 0.1314, 0.3837, 0.0412], ["Si", 0.3718, 0.1246, 0.0444], ["Si", 0.1263, 0.8671, 0.0407], ["Si", 0.3756, 0.6197, 0.0405], ["Si", 0.6229, 0.3729, 0.0382], ["Si", 0.8795, 0.1284, 0.0444], ["Si", 0.6208, 0.8727, 0.0452], ["Si", 0.8734, 0.6194, 0.0473], ["Si", 0.982, 0.2785, 0.003], ["Si", 0.2746, 0.9759, 0.0016], ["Si", 0.9705, 0.7594, 0.0028], ["Si", 0.2773, 0.4785, 0.9929], ["Si", 0.4739, 0.2593, 0.9981], ["Si", 0.771, 0.9779, 0.0073], ["Si", 0.4812, 0.7673, 0.0004], ["Si", 0.7763, 0.4841, 0.9998], ["Al", 0.2791, 0.5599, 0.8959], ["O", 0.2342, 0.0087, 0.5268], ["O", 0.922, 0.3828, 0.7355], ["O", 0.7423, 0.5012, 0.8038], ["O", 0.4544, 0.0141, 0.5506], ["Ti", 0.5235, 0.7639, 0.9009], ["O", 0.6479, 0.1843, 0.593], ["O", 0.7136, 0.9594, 0.5686], ["O", 0.8103, 0.2055, 0.8062], ["O", 0.3983, 0.4099, 0.6027], ["O", 0.4622, 0.676, 0.6402], ["Al", 0.6382, 0.6165, 0.8186], ["Ti", 0.2967, 0.0938, 0.5783], ["O", 0.8709, 0.7219, 0.7111], ["O", 0.3655, 0.6999, 0.8922], ["O", 0.8671, 0.3884, 0.5596], ["O", 0.1722, 0.641, 0.8597], ["O", 0.8748, 0.3746, 0.9888], ["Ti", 0.2891, 0.8774, 0.7364], ["O", 0.6885, 0.7424, 0.4738], ["Ti", 0.0611, 0.5999, 0.5929], ["O", 0.0258, 0.0307, 0.4732], ["O", 0.2364, 0.5568, 0.6391], ["O", 0.4894, 0.5983, 0.7961], ["O", 0.2049, 0.5269, 0.7839], ["O", 0.5201, 0.5522, 0.469], ["O", 0.155, 0.0753, 0.6087], ["Ti", 0.1946, 0.0805, 0.829], ["O", 0.6277, 0.665, 0.5665], ["O", 0.4306, 0.1993, 0.7203], ["Al", 0.1369, 0.8409, 0.5926], ["Ti", 0.7593, 0.5404, 0.578], ["O", 0.2251, 0.0343, 0.9576], ["O", 0.891, 0.1197, 0.6199], ["Ti", 0.5752, 0.0232, 0.5899], ["O", 0.2744, 0.0547, 0.7648], ["O", 0.6483, 0.4231, 0.6017], ["O", 0.5156, 0.181, 0.9575], ["O", 0.9644, 0.7106, 0.7983], ["O", 0.2353, 0.5334, 0.9483], ["O", 0.0506, 0.0884, 0.7937], ["Al", 0.567, 0.2829, 0.7088], ["O", 0.9136, 0.6255, 0.5701], ["O", 0.3726, 0.9562, 0.6857], ["O", 0.3252, 0.5187, 0.5264], ["Ti", 0.54, 0.3105, 0.6188], ["Al", 0.0123, 0.3246, 0.5728], ["O", 0.5603, 0.2818, 0.8462], ["Al", 0.4076, 0.3283, 0.8397], ["O", 0.6296, 0.1963, 0.6679], ["O", 0.266, 0.7742, 0.7839], ["O", 0.7891, 0.8168, 0.9108], ["Ti", 0.6632, 0.1612, 0.8372], ["O", 0.1237, 0.9256, 0.7253], ["Al", 0.8934, 0.0594, 0.8014], ["O", 0.8709, 0.8703, 0.9986], ["O", 0.2202, 0.9294, 0.8512], ["Ti", 0.372, 0.9105, 0.5098], ["O", 0.8618, 0.991, 0.8493], ["O", 0.1769, 0.2756, 0.756], ["Ti", 0.0648, 0.1524, 0.6493], ["O", 0.6311, 0.6634, 0.8716], ["Ti", 0.7986, 0.3685, 0.7774], ["O", 0.0073, 0.9128, 0.5699], ["Ti", 0.887, 0.7195, 0.6547], ["O", 0.7204, 0.5222, 0.519], ["O", 0.4198, 0.1397, 0.6239], ["Ti", 0.0252, 0.5922, 0.8332], ["O", 0.9503, 0.5465, 0.6429], ["O", 0.0372, 0.2041, 0.5403], ["O", 0.4654, 0.8702, 0.7518], ["O", 0.2896, 0.2431, 0.5574], ["O", 0.342, 0.4363, 0.8705], ["Al", 0.5892, 0.0622, 0.9327], ["O", 0.1307, 0.1543, 0.8748], ["Ti", 0.2895, 0.7812, 0.8407], ["Al", 0.3318, 0.2159, 0.766], ["O", 0.9845, 0.134, 0.7002], ["O", 0.2075, 0.1484, 0.6844], ["O", 0.8498, 0.8756, 0.6387], ["Ti", 0.5957, 0.6479, 0.5071], ["O", 0.1156, 0.6209, 0.445], ["O", 0.2878, 0.8797, 0.6055], ["Ti", 0.8497, 0.7835, 0.7649], ["O", 0.7248, 0.0218, 0.9609], ["O", 0.8192, 0.3417, 0.6585], ["Ti", 0.8432, 0.6615, 0.921], ["O", 0.6674, 0.3273, 0.7477], ["Al", 0.1201, 0.1205, 0.5041], ["O", 0.7364, 0.658, 0.6335], ["Al", 0.3661, 0.1119, 0.6772], ["O", 0.8669, 0.8756, 0.4428], ["Ti", 0.5591, 0.8786, 0.795], ["O", 0.8545, 0.9459, 0.7643], ["O", 0.5286, 0.9274, 0.9128], ["O", 0.446, 0.9586, 0.4636], ["O", 0.6919, 0.1059, 0.8911], ["Ti", 0.8237, 0.9769, 0.9035], ["O", 0.9957, 0.438, 0.8099], ["O", 0.6176, 0.1222, 0.4433], ["Al", 0.2832, 0.4059, 0.5607], ["O", 0.975, 0.6952, 0.9562], ["Al", 0.2063, 0.61, 0.6908], ["O", 0.5403, 0.8833, 0.6245], ["O", 0.1681, 0.7043, 0.5602], ["O", 0.536, 0.7124, 0.957], ["O", 0.4359, 0.756, 0.5264], ["Al", 0.3778, 0.8329, 0.6486], ["O", 0.3792, 0.8745, 0.9897], ["O", 0.6919, 0.7563, 0.7902], ["O", 0.7647, 0.2865, 0.4765], ["O", 0.0443, 0.3122, 0.6324], ["O", 0.5082, 0.3939, 0.6717], ["O", 0.3751, 0.3657, 0.9843], ["Al", 0.831, 0.4051, 0.5043], ["O", 0.9707, 0.0062, 0.9282], ["O", 0.3269, 0.1913, 0.8247], ["O", 0.9194, 0.5911, 0.8767], ["Ti", 0.8709, 0.9679, 0.5923], ["O", 0.2097, 0.2092, 0.4702], ["O", 0.0492, 0.2331, 0.9601], ["O", 0.4045, 0.3634, 0.7823], ["Al", 0.7617, 0.2074, 0.6359], ["Al", 0.6004, 0.7324, 0.616], ["O", 0.4587, 0.831, 0.8376], ["O", 0.5981, 0.0415, 0.8058], ["O", 0.3488, 0.5348, 0.7103], ["Ti", 0.3971, 0.5202, 0.6499], ["Ti", 0.9554, 0.4101, 0.675], ["O", 0.0922, 0.5109, 0.7096], ["Ti", 0.1117, 0.085, 0.7351], ["O", 0.257, 0.7752, 0.48], ["O", 0.9508, 0.4636, 0.4744], ["Ti", 0.0905, 0.4181, 0.761], ["O", 0.372, 0.3724, 0.4426], ["O", 0.1234, 0.4461, 0.571], ["O", 0.7544, 0.5593, 0.9562], ["Ti", 0.368, 0.5234, 0.7691], ["Al", 0.2898, 0.6695, 0.5237], ["O", 0.2736, 0.7575, 0.6919], ["Ti", 0.1003, 0.1058, 0.9287], ["O", 0.0594, 0.7426, 0.6316]]}, "structure_after_r2scan": {"lattice_angstrom": [[10.88, 0.0, 0.0], [0.0, 10.88, 0.0], [0.0, 0.0, 31.68]], "sites_fractional": [["Si", 0.9762, 0.9795, 0.43], ["Si", 0.2707, 0.2714, 0.4297], ["Si", 0.0172, 0.5176, 0.4309], ["Si", 0.2199, 0.7269, 0.431], ["Si", 0.5216, 0.0266, 0.4224], ["Si", 0.7239, 0.2285, 0.4314], ["Si", 0.4738, 0.4779, 0.4272], ["Si", 0.7667, 0.7794, 0.4285], ["Si", 0.1243, 0.3765, 0.3879], ["Si", 0.3718, 0.1311, 0.3847], ["Si", 0.1211, 0.8748, 0.3881], ["Si", 0.3685, 0.6264, 0.3876], ["Si", 0.6236, 0.3736, 0.3874], ["Si", 0.8721, 0.1267, 0.3886], ["Si", 0.6264, 0.8778, 0.3839], ["Si", 0.8724, 0.6256, 0.3892], ["Si", 0.9994, 0.2499, 0.3449], ["Si", 0.2485, 0.9982, 0.3442], ["Si", 0.9983, 0.7483, 0.3441], ["Si", 0.2478, 0.4995, 0.3434], ["Si", 0.5008, 0.2516, 0.3424], ["Si", 0.7531, 0.0034, 0.3426], ["Si", 0.4977, 0.7486, 0.344], ["Si", 0.7497, 0.5003, 0.3448], ["Si", 0.125, 0.125, 0.3005], ["Si", 0.375, 0.375, 0.3005], ["Si", 0.125, 0.625, 0.3005], ["Si", 0.375, 0.875, 0.3005], ["Si", 0.625, 0.125, 0.3005], ["Si", 0.875, 0.375, 0.3005], ["Si", 0.625, 0.625, 0.3005], ["Si", 0.875, 0.875, 0.3005], ["Si", 0.0, 0.0, 0.2576], ["Si", 0.25, 0.25, 0.2576], ["Si", 0.0, 0.5, 0.2576], ["Si", 0.25, 0.75, 0.2576], ["Si", 0.5, 0.0, 0.2576], ["Si", 0.75, 0.25, 0.2576], ["Si", 0.5, 0.5, 0.2576], ["Si", 0.75, 0.75, 0.2576], ["Si", 0.125, 0.375, 0.2146], ["Si", 0.375, 0.125, 0.2146], ["Si", 0.125, 0.875, 0.2146], ["Si", 0.375, 0.625, 0.2146], ["Si", 0.625, 0.375, 0.2146], ["Si", 0.875, 0.125, 0.2146], ["Si", 0.625, 0.875, 0.2146], ["Si", 0.875, 0.625, 0.2146], ["Si", 0.0, 0.25, 0.1717], ["Si", 0.25, 0.0, 0.1717], ["Si", 0.0, 0.75, 0.1717], ["Si", 0.25, 0.5, 0.1717], ["Si", 0.5, 0.25, 0.1717], ["Si", 0.75, 0.0, 0.1717], ["Si", 0.5, 0.75, 0.1717], ["Si", 0.75, 0.5, 0.1717], ["Si", 0.125, 0.125, 0.1288], ["Si", 0.375, 0.375, 0.1288], ["Si", 0.125, 0.625, 0.1288], ["Si", 0.375, 0.875, 0.1288], ["Si", 0.625, 0.125, 0.1288], ["Si", 0.875, 0.375, 0.1288], ["Si", 0.625, 0.625, 0.1288], ["Si", 0.875, 0.875, 0.1288], ["Si", 0.0051, 0.998, 0.0852], ["Si", 0.2468, 0.2519, 0.0853], ["Si", 0.006, 0.4982, 0.0865], ["Si", 0.2524, 0.7439, 0.0846], ["Si", 0.5, 0.0012, 0.0867], ["Si", 0.7477, 0.2522, 0.0846], ["Si", 0.5031, 0.4983, 0.0837], ["Si", 0.748, 0.7486, 0.087], ["Si", 0.1331, 0.3848, 0.0399], ["Si", 0.3731, 0.1243, 0.0445], ["Si", 0.1284, 0.8678, 0.041], ["Si", 0.3773, 0.6201, 0.0394], ["Si", 0.6246, 0.374, 0.0374], ["Si", 0.8808, 0.1292, 0.0439], ["Si", 0.6225, 0.8737, 0.0445], ["Si", 0.8747, 0.62, 0.0469], ["Si", 0.9824, 0.2796, 0.0026], ["Si", 0.2776, 0.975, 0.0021], ["Si", 0.9735, 0.7605, 0.0035], ["Si", 0.2813, 0.4784, 0.9916], ["Si", 0.4753, 0.2583, 0.9985], ["Si", 0.7746, 0.9774, 0.0072], ["Si", 0.4838, 0.769, 0.9999], ["Si", 0.7791, 0.4858, 0.9993], ["Al", 0.2941, 0.558, 0.8933], ["O", 0.2453, 0.002, 0.5269], ["O", 0.9452, 0.3822, 0.7335], ["O", 0.7684, 0.5088, 0.8011], ["O", 0.4669, 0.0113, 0.5491], ["Ti", 0.5384, 0.7638, 0.9003], ["O", 0.6669, 0.1748, 0.5914], ["O", 0.7311, 0.9558, 0.5605], ["O", 0.8309, 0.2148, 0.8026], ["O", 0.416, 0.4043, 0.6002], ["O", 0.4854, 0.6741, 0.6387], ["Al", 0.662, 0.6215, 0.8169], ["Ti", 0.3125, 0.0812, 0.578], ["O", 0.8898, 0.7332, 0.7082], ["O", 0.3811, 0.6977, 0.8883], ["O", 0.8835, 0.3836, 0.5579], ["O", 0.1856, 0.6399, 0.8567], ["O", 0.8766, 0.3761, 0.987], ["Ti", 0.3127, 0.877, 0.7343], ["O", 0.6955, 0.7413, 0.4729], ["Ti", 0.0853, 0.602, 0.5921], ["O", 0.0349, 0.0296, 0.4725], ["O", 0.2572, 0.5574, 0.6369], ["O", 0.5163, 0.5977, 0.7932], ["O", 0.2374, 0.5236, 0.7803], ["O", 0.5316, 0.5477, 0.4686], ["O", 0.1649, 0.0385, 0.6093], ["Ti", 0.2136, 0.0833, 0.8292], ["O", 0.6495, 0.6634, 0.5658], ["O", 0.4511, 0.1962, 0.7179], ["Al", 0.156, 0.8528, 0.5914], ["Ti", 0.7775, 0.5354, 0.5765], ["O", 0.2259, 0.0346, 0.9579], ["O", 0.9076, 0.1097, 0.6186], ["Ti", 0.5971, 0.0143, 0.5854], ["O", 0.2966, 0.0539, 0.7613], ["O", 0.6653, 0.4151, 0.5993], ["O", 0.5161, 0.1789, 0.9576], ["O", 0.9815, 0.7191, 0.7969], ["O", 0.2468, 0.5318, 0.9453], ["O", 0.0711, 0.0884, 0.7928], ["Al", 0.5853, 0.2835, 0.7065], ["O", 0.9326, 0.62, 0.5718], ["O", 0.3953, 0.9523, 0.6829], ["O", 0.3363, 0.5118, 0.5253], ["Ti", 0.5577, 0.3031, 0.6166], ["Al", 0.0283, 0.321, 0.5715], ["O", 0.5863, 0.2849, 0.8424], ["Al", 0.4321, 0.3288, 0.8372], ["O", 0.6513, 0.1994, 0.6658], ["O", 0.2891, 0.7716, 0.7807], ["O", 0.7974, 0.8208, 0.908], ["Ti", 0.6888, 0.1608, 0.8371], ["O", 0.1444, 0.924, 0.7241], ["Al", 0.912, 0.0683, 0.8003], ["O", 0.8737, 0.8704, 0.9965], ["O", 0.2383, 0.9282, 0.8483], ["Ti", 0.3835, 0.9029, 0.5084], ["O", 0.8554, 0.0148, 0.8477], ["O", 0.1987, 0.2736, 0.7542], ["Ti", 0.0816, 0.1403, 0.647], ["O", 0.6472, 0.6657, 0.8699], ["Ti", 0.8172, 0.3733, 0.774], ["O", 0.0198, 0.9024, 0.5639], ["Ti", 0.9077, 0.7166, 0.6517], ["O", 0.7367, 0.5192, 0.5182], ["O", 0.4354, 0.1353, 0.6223], ["Ti", 0.0334, 0.5988, 0.8334], ["O", 0.9808, 0.5461, 0.6443], ["O", 0.0521, 0.1921, 0.543], ["O", 0.4881, 0.8746, 0.7501], ["O", 0.2975, 0.2331, 0.5598], ["O", 0.3615, 0.4383, 0.8663], ["Al", 0.5928, 0.0632, 0.9329], ["O", 0.1485, 0.1537, 0.8744], ["Ti", 0.3079, 0.7803, 0.8379], ["Al", 0.3537, 0.2137, 0.7641], ["O", 0.0047, 0.1304, 0.698], ["O", 0.2266, 0.1434, 0.6815], ["O", 0.8578, 0.8648, 0.6302], ["Ti", 0.6086, 0.6437, 0.5063], ["O", 0.1211, 0.6206, 0.4449], ["O", 0.3155, 0.8717, 0.6017], ["Ti", 0.8691, 0.7912, 0.7627], ["O", 0.7304, 0.0205, 0.9598], ["O", 0.8456, 0.3384, 0.6543], ["Ti", 0.852, 0.6653, 0.9213], ["O", 0.6864, 0.3384, 0.7435], ["Al", 0.1312, 0.1149, 0.5038], ["O", 0.7571, 0.6437, 0.6336], ["Al", 0.3857, 0.1084, 0.6754], ["O", 0.8717, 0.8769, 0.4431], ["Ti", 0.5794, 0.8841, 0.794], ["O", 0.8748, 0.953, 0.7634], ["O", 0.5392, 0.9281, 0.9101], ["O", 0.4526, 0.9566, 0.4626], ["O", 0.6956, 0.1135, 0.8926], ["Ti", 0.8263, 0.9827, 0.9036], ["O", 0.02, 0.4472, 0.808], ["O", 0.62, 0.1228, 0.4431], ["Al", 0.2971, 0.398, 0.5597], ["O", 0.982, 0.6986, 0.9559], ["Al", 0.2314, 0.6076, 0.6895], ["O", 0.5687, 0.8804, 0.6224], ["O", 0.1863, 0.7057, 0.5593], ["O", 0.5413, 0.715, 0.956], ["O", 0.451, 0.7489, 0.5249], ["Al", 0.4005, 0.828, 0.6462], ["O", 0.3821, 0.8754, 0.9874], ["O", 0.7125, 0.7622, 0.7885], ["O", 0.7715, 0.2835, 0.4755], ["O", 0.068, 0.3018, 0.6305], ["O", 0.5246, 0.3901, 0.6689], ["O", 0.3767, 0.3635, 0.9833], ["Al", 0.8426, 0.3998, 0.5027], ["O", 0.9775, 0.0049, 0.9249], ["O", 0.3483, 0.1911, 0.8228], ["O", 0.9279, 0.5939, 0.8762], ["Ti", 0.8873, 0.9635, 0.5858], ["O", 0.2187, 0.2106, 0.4719], ["O", 0.047, 0.2322, 0.9587], ["O", 0.4307, 0.3592, 0.7792], ["Al", 0.7819, 0.204, 0.6332], ["Al", 0.6267, 0.7278, 0.6157], ["O", 0.4758, 0.832, 0.8347], ["O", 0.6156, 0.0466, 0.8048], ["O", 0.3751, 0.5343, 0.7071], ["Ti", 0.4186, 0.5171, 0.6464], ["Ti", 0.9808, 0.4041, 0.6734], ["O", 0.1197, 0.5062, 0.7083], ["Ti", 0.1336, 0.0828, 0.7336], ["O", 0.2704, 0.77, 0.4788], ["O", 0.9622, 0.459, 0.4735], ["Ti", 0.1166, 0.4196, 0.7602], ["O", 0.3767, 0.3728, 0.4428], ["O", 0.1389, 0.4429, 0.5706], ["O", 0.7604, 0.5633, 0.9551], ["Ti", 0.3983, 0.5199, 0.7657], ["Al", 0.3047, 0.6634, 0.5223], ["O", 0.2952, 0.7565, 0.6898], ["Ti", 0.1059, 0.1077, 0.9284], ["O", 0.0779, 0.7488, 0.6296]]}, "definitions": "The barrier for holes is the channel's valence edge less the insulator's, and that for electrons is the insulator's conduction edge less the channel's. By our own rule, the glass's valence edge passes over one filled level for every 20 anions, which in oxides usually puts it 0.2 to 0.7 eV under the highest, and with nitrogen can put it further. Its conduction edge passes over up to as many empty levels that are spread over fewer than ten atoms.", "notes_on_the_results": {"why_null": "Most of this design's stacks have no gap, so charge can cross their interfaces and pin the line-up. The mean barriers are left null, as are those of each stack with no gap."}, "run_times": ["r²SCAN and HSE06 on the channel's crystal in our DFT code (8 atoms): 26 s on 16 vCPUs (Intel Xeon).", "melt, quench and vibrations of the glass with PET-MAD, 6 runs (112 atoms): 2,667 to 2,996 s each on 4 vCPUs (AMD EPYC).", "r²SCAN relaxation of the glass in our DFT code, 6 runs (112 atoms): 187 to 575 s each on 16 vCPUs (AMD EPYC, Intel Xeon).", "levels of the glass in our DFT code, once with HSE06 and twice with dielectric-dependent PBE0, 6 runs (112 atoms): 313 to 1,207 s each on 16 vCPUs (AMD EPYC, Intel Xeon).", "melt and quench of the insulator on the channel with PET-MAD, 10 runs (230 atoms): 510 to 1,235 s each on 16 vCPUs (AMD EPYC, Intel Xeon).", "r²SCAN relaxation of the stack in our DFT code, 10 runs (230 atoms): 140 to 668 s each on 16 vCPUs (AMD EPYC, Intel Xeon)."]}